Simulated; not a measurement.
{"property": "hyperfine couplings of a paramagnetic defect, as ESR and ENDOR would see them", "host": "bulk hexagonal BN", "formula": "BN", "defect": "B on a site of N next to B on a site of N", "symbol": "B_N–B_N", "charge": -1, "spin_S": "1/2", "method": "Every coupling is calculated by DFT, and not measured, in the plane-wave PAW program VASP 6.6.1 (a patched build), with the tensors as in Szász, Hornos, Marsman and Gali (Phys. Rev. B 88, 075202). Each is under its method's name: the screened hybrid HSE06; DD-PBE0, an unscreened hybrid with a share of 1/ε∞ = 0.262 of exact exchange (with ε∞ from r²SCAN in our DFT code); the meta-GGA r²SCAN; or the GGA PBEsol. With less exact exchange a trapped carrier tends to spread further. The cell has 168 sites, on the measured lattice (Wyckoff, Crystal Structures, volume 1, 1963), with the Γ point alone, a cutoff of 400 eV and the PAW files B and N. The starting structure and the spin came from an earlier search over sites, shapes and spins, in r²SCAN and HSE06 in our DFT code. HSE06 relaxed it at that spin, aiming at forces under 0.05 eV/Å. Each method was then made self-consistent at that one structure and spin, from HSE06's orbitals. The contact term includes VASP's perturbative term for the core's polarisation at B and N, which VASP finds with a GGA's potential in every method. The calculation is scalar-relativistic, with no spin–orbit coupling, and so has no g shift and no orbital term. It has no vibrations either. Nuclear spins, moments and abundances are from EasySpin's table, after Stone (IAEA INDC(NDS)-0658 and 0650).", "lab_check": "For nuclei other than transition-metal guests' own, the method passed its check against 73 measured couplings of 45 centres: HSE06's median error in a coupling's size was 7%, with 65 within 30%. DD-PBE0's was 7%, r²SCAN's 10% and PBEsol's 19%. HSE06's median error in 16 measured quadrupole couplings' sizes was 8%, and 58 of 71 centres had the point group of their source's model. Signs weren't checked, and many of the measured values were read from abstracts or from others' tables. Another 8 measured centres have no finished calculation.", "known_error": "In tests in HSE06 on a few centres, the largest coupling of the atom with the most spin changed by up to 7% in a cell twice as large (5 centres, in SiC, AlN, Si₃N₄ and HfO₂), by up to 3% with a higher cutoff and finer grids (9 centres), and by under 1% when relaxed further (10). In the first two of those tests, weaker couplings changed by up to 11% and 6%. All of those were at the Γ point. For five more centres in smaller cells of InGaZnO₄, In₂O₃ and ZnO, three of them at a mean-value point, the higher cutoff and finer grids changed none by over 4%. In narrower gaps the spin reaches further, and the errors are larger: for Se⁺ in Si, in PBEsol, 512 sites on a mesh changed the nearest Si's coupling by about 20%, and a weaker one by over a factor of two. Each PAW file was tested on a few small radicals or free ions, against all-electron X2C in PySCF in the same functional, with the coupling's operator by our own code. Each isotope below has VASP's error in a for the worst test with s-like spin, and for the worst with pure p or d spin, whose a comes from polarisation alone, where there was such a test. Those errors are percentages of the all-electron HSE06 value, and a positive one lies on the side away from zero. With p or d spin, much of r²SCAN's and PBEsol's difference from HSE06 in a is this error in the core's treatment, so b and the atoms' spins compare the functionals more fairly. The field gradients weren't tested in that way. Quadrupole couplings of B, Zn, Ga, Ge and In may be somewhat off. Searching 61 defects again, with three times the random moves, found a lower state at 7 of their 183 stable charges (4%).", "definitions": "Couplings are for H = S·A·I, with the state's whole spin S, and include the sign of the isotope's magnetic moment. The isotropic part a is the contact term. The axial part b is half of the dipolar principal value of largest size, so an axial tensor has a + 2b along its axis and a − b across it. At g = 2, 28.0 MHz splits a line by 1 mT. Vzz is the electric field gradient's principal value of largest size, and η is |Vxx − Vyy|/|Vzz|. In the methods other than HSE06, b and Vzz are from the principal values whose axes lie nearest to HSE06's. An atom's spin is the net spin, in electrons, of all the space that is nearer to it than to any other atom, so a vacancy's is shared among its neighbours. The parts by angular momentum are those within its PAW sphere, which misses much of a diffuse orbital and can take in some of a neighbour's. Places are in Å from the defect's middle. They and the axes are in the Cartesian frame of the primitive cell below. A small v is a vacancy.", "structure_in_HSE06": {"in_words": "One B lies 0.39 Å from a 3-fold site of N, with 4 B at 1.56 to 1.82 Å. One B lies 0.44 Å from a 3-fold site of N, with 4 B at 1.56 to 1.82 Å. Those two atoms are 1.82 Å apart.", "atoms_as_element_x_y_z_spin": ["B 0.45 0.79 -0.01 0.19", "B -0.45 -0.79 0.01 0.19", "B 0.97 -0.57 -0.60 0.03", "B -1.95 -0.23 -0.09 0.07", "B -0.76 1.83 -0.09 0.07", "B 1.91 1.61 -0.17 0.13", "B -0.44 -2.46 -0.17 0.13"]}, "spin_on_all_atoms_by_element": {"HSE06": {"B": 0.88, "N": 0.12}, "DD-PBE0": {"B": 0.88, "N": 0.12}, "r²SCAN": {"B": 0.87, "N": 0.13}, "PBEsol": {"B": 0.86, "N": 0.14}}, "isotopes": {"¹¹B": {"I": "3/2", "γ/2π_MHz/T": 13.663, "Q_barn": 0.04059, "natural_abundance_percent": 80.1, "tests_on_radicals": {"with s-like spin": {"all_electron_a_in_HSE06_MHz": 375, "VASP's_error_percent": {"HSE06": 1, "r²SCAN": 2, "PBEsol": 4}}, "with pure p spin": {"all_electron_a_in_HSE06_MHz": -22.0, "VASP's_error_percent": {"HSE06": 99, "r²SCAN": -81, "PBEsol": 5}}, "VASP's_error_in_b_in_HSE06_percent": 2}}, "¹⁴N": {"I": "1", "γ/2π_MHz/T": 3.078, "Q_barn": 0.02044, "natural_abundance_percent": 99.632, "tests_on_radicals": {"with s-like spin": {"all_electron_a_in_HSE06_MHz": 127, "VASP's_error_percent": {"HSE06": 2, "r²SCAN": 13, "PBEsol": 5}}, "with pure p spin": {"all_electron_a_in_HSE06_MHz": 26.2, "VASP's_error_percent": {"HSE06": 6, "r²SCAN": 67, "PBEsol": 22}}, "VASP's_error_in_b_in_HSE06_percent": 3}}}, "about_the_shells": "No symmetry was imposed on the runs. The approximate point group has those of the crystal's operations that keep the nearby atoms within 0.07 Å (0.2 Å in a flexible network, if its bonds match), and the main spins and their couplings within 15%, in HSE06 or on a mesh if one was run. Spins and tensors are averaged over it, since the supercell and its k-point often have less symmetry than the defect. Where they split like nuclei by more than that, the group found is too low. A shell is the nuclei of one element that lie about as far from the defect's middle and whose principal values match within about 5% of the largest, by symmetry or by chance. Its values are their mean, and its place, neighbours and axis are those of one of them. Only the defect's own atoms, those with the most spin and the most strongly coupled are given, and none that lies nearly as close to the defect's image in the next cell. The values are for one frozen structure, whose spin can be gathered on fewer atoms than ESR finds. A real centre that hops or tunnels between like distortions shows their average, and one on another of the host's sites may differ.", "approximate_point_group": "Cs", "shells": [{"nucleus": "¹¹B", "count": 2, "role": "the defect's own and the one with the most spin in HSE06", "place_Å": "0.45 0.79 -0.01", "neighbours": "4 B at 1.56 to 1.82 Å", "spin_on_each_atom": {"HSE06": 0.189, "DD-PBE0": 0.191, "r²SCAN": 0.194, "PBEsol": 0.17}, "spin_in_its_sphere_in_HSE06": {"s": 0.003, "p": 0.096}, "isotropic_a_MHz": {"r²SCAN": 8.42, "PBEsol": -5.23}, "core's_part_of_a_in_HSE06_MHz": -16.7, "axial_b_MHz": {"HSE06": 12.8, "DD-PBE0": 12.9, "r²SCAN": 13.8, "PBEsol": 11.3}, "principal_values_in_HSE06_MHz": [20.2, -19.1, -17.6], "axis_of_b_in_HSE06": "0.35 0.14 0.92", "quadrupole_coupling_eQVzz/h_MHz": {"HSE06": -2.64, "DD-PBE0": -2.63, "r²SCAN": -2.69, "PBEsol": -2.63}, "η_in_HSE06": 0.71}, {"nucleus": "¹¹B", "count": 2, "place_Å": "-0.44 -2.46 -0.17", "from_the_nearest_atom_with_the_most_spin_Å": 1.69, "neighbours": "2 N at 1.47 to 1.51 Å and 1 B at 1.69 Å", "spin_on_each_atom": {"HSE06": 0.125, "DD-PBE0": 0.125, "r²SCAN": 0.122, "PBEsol": 0.117}, "spin_in_its_sphere_in_HSE06": {"s": 0.007, "p": 0.053}, "isotropic_a_MHz": {"HSE06": 27.0, "DD-PBE0": 27.2, "r²SCAN": 31.9, "PBEsol": 24.2}, "core's_part_of_a_in_HSE06_MHz": -8.86, "axial_b_MHz": {"HSE06": 8.56, "DD-PBE0": 8.59, "r²SCAN": 8.8, "PBEsol": 7.53}, "principal_values_in_HSE06_MHz": [44.1, 18.9, 18.1], "axis_of_b_in_HSE06": "0.02 0.41 0.91", "quadrupole_coupling_eQVzz/h_MHz": {"HSE06": 3.27, "DD-PBE0": 3.28, "r²SCAN": 3.23, "PBEsol": 2.99}, "η_in_HSE06": 0.26}, {"nucleus": "¹¹B", "count": 1, "place_Å": "0.97 -0.57 -0.60", "from_the_nearest_atom_with_the_most_spin_Å": 1.56, "neighbours": "1 N at 1.38 Å and 2 B at 1.56 Å", "spin_on_each_atom": {"HSE06": 0.027, "DD-PBE0": 0.026, "r²SCAN": 0.014, "PBEsol": 0.028}, "spin_in_its_sphere_in_HSE06": {"s": -0.002, "p": 0.015}, "isotropic_a_MHz": {"HSE06": -13.5, "DD-PBE0": -13.9, "r²SCAN": -14.0, "PBEsol": -8.59}, "core's_part_of_a_in_HSE06_MHz": -3.44, "axial_b_MHz": {"HSE06": 6.59, "DD-PBE0": 6.72, "r²SCAN": 6.47, "PBEsol": 4.08}, "principal_values_in_HSE06_MHz": [-24.9, -15.3, -0.35], "axis_of_b_in_HSE06": "0.50 0.87 0.00", "quadrupole_coupling_eQVzz/h_MHz": {"HSE06": -3.46, "DD-PBE0": -3.47, "r²SCAN": -3.47, "PBEsol": -3.22}, "η_in_HSE06": 0.26}, {"nucleus": "¹¹B", "count": 2, "place_Å": "-1.95 -0.23 -0.09", "from_the_nearest_atom_with_the_most_spin_Å": 1.6, "neighbours": "2 N at 1.43 to 1.44 Å and 1 B at 1.60 Å", "spin_on_each_atom": {"HSE06": 0.067, "DD-PBE0": 0.067, "r²SCAN": 0.068, "PBEsol": 0.071}, "spin_in_its_sphere_in_HSE06": {"s": 0.004, "p": 0.031}, "isotropic_a_MHz": {"HSE06": 13.6, "DD-PBE0": 13.7, "r²SCAN": 15.4, "PBEsol": 13.9}, "core's_part_of_a_in_HSE06_MHz": -5.05, "axial_b_MHz": {"HSE06": 5.27, "DD-PBE0": 5.26, "r²SCAN": 5.59, "PBEsol": 5.11}, "principal_values_in_HSE06_MHz": [24.1, 8.83, 7.85], "axis_of_b_in_HSE06": "-0.58 0.16 0.80", "quadrupole_coupling_eQVzz/h_MHz": {"HSE06": 4.23, "DD-PBE0": 4.25, "r²SCAN": 4.23, "PBEsol": 3.95}, "η_in_HSE06": 0.33}, {"nucleus": "¹¹B", "count": 2, "place_Å": "-3.04 -2.49 -0.20", "from_the_nearest_atom_with_the_most_spin_Å": 3.1, "neighbours": "3 N at 1.45 to 1.47 Å", "spin_on_each_atom": {"HSE06": 0.013, "DD-PBE0": 0.013, "r²SCAN": 0.013, "PBEsol": 0.016}, "spin_in_its_sphere_in_HSE06": {"p": 0.009}, "isotropic_a_MHz": {"HSE06": 0.63, "DD-PBE0": 0.66, "r²SCAN": 1.2, "PBEsol": 0.7}, "core's_part_of_a_in_HSE06_MHz": -1.56, "axial_b_MHz": {"HSE06": 0.83, "DD-PBE0": 0.82, "r²SCAN": 0.83, "PBEsol": 1.1}, "principal_values_in_HSE06_MHz": [2.3, -0.67, 0.26], "axis_of_b_in_HSE06": "0.07 -0.11 0.99", "quadrupole_coupling_eQVzz/h_MHz": {"HSE06": 3.63, "DD-PBE0": 3.66, "r²SCAN": 3.65, "PBEsol": 3.35}, "η_in_HSE06": 0.1}, {"nucleus": "¹⁴N", "count": 2, "place_Å": "-0.58 -2.58 3.14", "from_the_nearest_atom_with_the_most_spin_Å": 3.61, "neighbours": "3 B at 1.44 to 1.45 Å", "spin_on_each_atom": {"HSE06": 0.009, "DD-PBE0": 0.01, "r²SCAN": 0.01, "PBEsol": 0.009}, "spin_in_its_sphere_in_HSE06": {"s": 0.001, "p": 0.004}, "isotropic_a_MHz": {"HSE06": 1.37, "DD-PBE0": 1.39, "r²SCAN": 1.72, "PBEsol": 1.16}, "core's_part_of_a_in_HSE06_MHz": -0.35, "axial_b_MHz": {"HSE06": 0.44, "DD-PBE0": 0.44, "r²SCAN": 0.5, "PBEsol": 0.42}, "principal_values_in_HSE06_MHz": [2.25, 0.95, 0.92], "axis_of_b_in_HSE06": "-0.03 -0.22 0.98", "quadrupole_coupling_eQVzz/h_MHz": {"HSE06": -0.14, "DD-PBE0": -0.15, "r²SCAN": -0.08, "PBEsol": 0.11}, "η_in_HSE06": 0.2}, {"nucleus": "¹⁴N", "count": 1, "place_Å": "-2.04 1.19 -0.11", "from_the_nearest_atom_with_the_most_spin_Å": 2.53, "neighbours": "3 B at 1.38 to 1.43 Å", "spin_on_each_atom": {"HSE06": -0.003, "DD-PBE0": -0.003, "r²SCAN": -0.002, "PBEsol": -0.002}, "spin_in_its_sphere_in_HSE06": {"s": -0.001, "p": -0.004}, "isotropic_a_MHz": {"HSE06": -1.39, "DD-PBE0": -1.4, "r²SCAN": -1.19, "PBEsol": -1.49}, "core's_part_of_a_in_HSE06_MHz": 0.3, "axial_b_MHz": {"HSE06": -0.35, "DD-PBE0": -0.35, "r²SCAN": -0.33, "PBEsol": -0.29}, "principal_values_in_HSE06_MHz": [-2.08, -1.1, -0.99], "axis_of_b_in_HSE06": "0.07 -0.04 1.00", "quadrupole_coupling_eQVzz/h_MHz": {"HSE06": 0.95, "DD-PBE0": 0.94, "r²SCAN": 1.01, "PBEsol": 1.14}, "η_in_HSE06": 0.56}, {"nucleus": "¹⁴N", "count": 2, "place_Å": "-1.76 -3.19 -0.21", "from_the_nearest_atom_with_the_most_spin_Å": 2.74, "neighbours": "3 B at 1.46 to 1.51 Å", "spin_on_each_atom": {"HSE06": 0.01, "DD-PBE0": 0.01, "r²SCAN": 0.01, "PBEsol": 0.01}, "spin_in_its_sphere_in_HSE06": {"p": 0.004}, "isotropic_a_MHz": {"HSE06": 0.6, "DD-PBE0": 0.6, "r²SCAN": 1.16, "PBEsol": 0.0}, "core's_part_of_a_in_HSE06_MHz": -0.32, "axial_b_MHz": {"HSE06": 0.56, "DD-PBE0": 0.57, "r²SCAN": 0.59, "PBEsol": 0.51}, "principal_values_in_HSE06_MHz": [1.72, 0.07, 0.0], "axis_of_b_in_HSE06": "0.30 0.38 0.87", "quadrupole_coupling_eQVzz/h_MHz": {"HSE06": -0.29, "DD-PBE0": -0.3, "r²SCAN": -0.22, "PBEsol": 0.0}, "η_in_HSE06": 0.53}], "agreement_between_methods": {"about": "Each is against HSE06. The overlap is 1 − Σ|s − s′|/Σ(|s| + |s′|) over all atoms, and is 1 where their spins are the same. The counts and the mean are over the shells above that have a principal value of 5 MHz or more in HSE06, and the mean is of the changes' sizes, in the principal value whose axis lies nearest to that of HSE06's largest. DD-PBE0 has nearly HSE06's share of exact exchange in this host, so their agreement is little test.", "DD-PBE0": {"overlap_of_the_atoms'_spins": 1.0, "shells_with_the_same_sign_of_a": "4 of 4", "same_strongest_shell": true, "mean_change_in_the_largest_principal_value_percent": 1}, "r²SCAN": {"overlap_of_the_atoms'_spins": 0.98, "shells_with_the_same_sign_of_a": "3 of 4", "same_strongest_shell": true, "mean_change_in_the_largest_principal_value_percent": 27}, "PBEsol": {"overlap_of_the_atoms'_spins": 0.95, "shells_with_the_same_sign_of_a": "4 of 4", "same_strongest_shell": true, "mean_change_in_the_largest_principal_value_percent": 16}}, "host_crystal": {"space_group": "P6_3/mmc", "primitive_cell_Å": ["2.5040 0.0000 0.0000", "-1.2520 2.1685 0.0000", "0.0000 0.0000 6.6610"], "supercell_matrix": [[-2, 3, -1], [-2, 3, 1], [5, 3, -1]], "nearest_image_Å": 12.8}, "run_times": ["a rough start in PBEsol or PBEsol+U, an HSE06 relaxation, and the couplings in HSE06 and then in the three other methods, in VASP (168 atoms): 1,409 s on 16 vCPUs (AMD EPYC)."]}